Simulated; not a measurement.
{"formula": "YCuF5", "space_group": "C2/c", "property": "a calculation that gave no result", "of": {"calculation": "magnetocrystalline anisotropy", "settings": {"functional": "r2SCAN", "self-consistent": false}}, "method": {"name": "magnetocrystalline anisotropy, for the crystal as relaxed in r²SCAN+U (U = 3 eV on Cu)", "program": "dft"}, "notes": ["The remaining notes are on the crystal's structure and ground state.", "In our tests on five chlorides and bromides, the gap in r²SCAN with a U was up to 1.5 eV too narrow. We have tested no fluoride, whose gap may be several eV too narrow.", "r²SCAN+U can choose the wrong magnetic order, or give one to a crystal that really has none."], "structure": {"cell": {"a": 8.737, "b": 6.935, "c": 7.274, "beta": 113.56}, "sites": [["Y", "4e", 0, 0.4416, 0.25], ["Cu", "4a", 0, 0, 0], ["F", "4e", 0, 0.1131, 0.25], ["F", "8f", 0.0147, 0.3224, 0.9639], ["F", "8f", 0.2314, 0.0358, 0.6237]], "relaxed_in": "r²SCAN+U (U = 3 eV on Cu)", "starting_structure": "a calculated one from the Alexandria database"}, "ground_state": {"method": "r²SCAN+U", "program": "dft", "energy_above_hull_meV_per_atom": 57, "magnetic_order": "antiferromagnetic"}, "notes_on_the_results": {"notes": ["The anisotropy is not settled, since second variation couldn't be solved, and self-consistent runs alone aren't made for an order of so low a symmetry. The finest k-mesh has 48 points, with a smearing of 0.05 eV."]}, "run_times": {"this_calculation": ["r²SCAN single point with force-theorem magnetic anisotropy, stopped by an error (14 atoms, 48 k-points, spin-polarised): 31 s on 16 vCPUs (AMD EPYC).", "r²SCAN single point (14 atoms, 48 k-points, spin-polarised): 36 s on 4 vCPUs (AMD EPYC).", "pymatgen, Ewald sums of magnetic dipoles: 1 s on 4 vCPUs (AMD EPYC).", "Together these used 11 vCPU-minutes."]}}